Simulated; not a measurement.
{"series": "Core levels after adsorption of hexyne on the close-packed faces of bare metals", "what_changes": "the metal", "about": "These values are gathered from the members' own records, and the series may have further members that aren't given here. A pair of members is compared in the methods that have both. The methods disagree on it if two put it in opposite orders, each by more than any stated margin, and it's otherwise too close to tell if one is within that margin. Signs are counted likewise. A percentage is null where the mean size is within the margin. Agreement between methods doesn't show that they're right.", "quantities": [{"quantity": "C 1s binding energy from the Fermi level, in eV", "methods_and_checks": ["Plane-wave PAW DFT in VASP 6.6.1, as the difference of total energies with and without a core hole, corrected on a surface for the hole's periodic images. Each functional takes the same structure, which r²SCAN+rVV10 in our DFT code relaxed, mostly from a learned potential's proposal. Each element's binding energies are tied to one measured line, so the functionals' agreement on their size shows little, and it's their changes between members that test them. The runs have a frozen core, and on our test molecules r²SCAN's 2p shifts of Al, Si, P and S were on average 6 to 7% larger than all-electron PySCF's, by up to 0.6 eV, and some metals' were off by as large a share or more. A small shift whose initial- and final-state parts nearly cancel can be off by a larger one. A member with unlike atoms of an element gives the sort that its note names. Unless the quantity names an element, that atom can be of another element from one member to the next, as the one that binds comes first. Outside metals each face has its own zero, its vacuum level, so a change of binding energy between faces includes that of their potentials, and spectra wouldn't show it as it stands. Members can differ in their site and coverage, and their own records have the known errors."], "members": [{"member": "bare Cu(111)", "note": "1s of C in hexyne, bonded to 2 C, and to 3 Cu of the surface; its sort is unchecked against measurements", "r²SCAN": 283.64, "RPBE": 283.73, "PBEsol": 283.93}, {"member": "bare Mo(110)", "note": "1s of C in hexyne, bonded to 2 C, and to 3 Mo of the surface; its sort is unchecked against measurements", "r²SCAN": 283.84, "RPBE": 283.9, "PBEsol": 284.08}, {"member": "bare Ru(0001)", "note": "1s of C in hexyne, bonded to 2 C, and to 3 Ru of the surface; its sort is unchecked against measurements", "r²SCAN": 284.01, "RPBE": 284.06, "PBEsol": 284.26}, {"member": "bare W(110)", "note": "1s of C in hexyne, bonded to 2 C, and to 3 W of the surface; its sort is unchecked against measurements", "r²SCAN": 284.04, "RPBE": 284.1, "PBEsol": 284.27}], "agreement": {"margin": 0.1, "all methods": {"on_each_member's_sign": {"agree": 4, "disagree": 0}, "on_each_pair's_order": {"agree": 5, "disagree": 0, "too_close_to_tell": 1}}, "RPBE against r²SCAN": {"on_each_member's_sign": {"agree": 4, "disagree": 0}, "on_each_pair's_order": {"agree": 5, "disagree": 0, "too_close_to_tell": 1}, "mean_difference": 0.065, "mean_absolute_difference_as_percent_of_the_mean_size": 0.0, "mean_absolute_difference_in_changes_between_members_as_percent_of_their_mean_size": 8.8}, "PBEsol against r²SCAN": {"on_each_member's_sign": {"agree": 4, "disagree": 0}, "on_each_pair's_order": {"agree": 5, "disagree": 0, "too_close_to_tell": 1}, "mean_difference": 0.252, "mean_absolute_difference_as_percent_of_the_mean_size": 0.1, "mean_absolute_difference_in_changes_between_members_as_percent_of_their_mean_size": 13.9}}}, {"quantity": "shift from free hexyne's C bonded to 2 C, in eV", "methods_and_checks": ["Plane-wave PAW DFT in VASP 6.6.1, as the difference of total energies with and without a core hole, corrected on a surface for the hole's periodic images. Each functional takes the same structure, which r²SCAN+rVV10 in our DFT code relaxed, mostly from a learned potential's proposal. Each element's binding energies are tied to one measured line, so the functionals' agreement on their size shows little, and it's their changes between members that test them. The runs have a frozen core, and on our test molecules r²SCAN's 2p shifts of Al, Si, P and S were on average 6 to 7% larger than all-electron PySCF's, by up to 0.6 eV, and some metals' were off by as large a share or more. A small shift whose initial- and final-state parts nearly cancel can be off by a larger one. A member with unlike atoms of an element gives the sort that its note names. Unless the quantity names an element, that atom can be of another element from one member to the next, as the one that binds comes first. Outside metals each face has its own zero, its vacuum level, so a change of binding energy between faces includes that of their potentials, and spectra wouldn't show it as it stands. Members can differ in their site and coverage, and their own records have the known errors."], "members": [{"member": "bare Cu(111)", "note": "1s of C in hexyne, bonded to 2 C, and to 3 Cu of the surface; counted from free hexyne's C bonded to 2 C; its sort is unchecked against measurements", "r²SCAN": -1.31, "RPBE": -1.36, "PBEsol": -1.08}, {"member": "bare Mo(110)", "note": "1s of C in hexyne, bonded to 2 C, and to 3 Mo of the surface; counted from free hexyne's C bonded to 2 C; its sort is unchecked against measurements", "r²SCAN": -1.33, "RPBE": -1.36, "PBEsol": -1.11}, {"member": "bare Ru(0001)", "note": "1s of C in hexyne, bonded to 2 C, and to 3 Ru of the surface; counted from free hexyne's C bonded to 2 C; its sort is unchecked against measurements", "r²SCAN": -0.75, "RPBE": -0.77, "PBEsol": -0.5}, {"member": "bare W(110)", "note": "1s of C in hexyne, bonded to 2 C, and to 3 W of the surface; counted from free hexyne's C bonded to 2 C; its sort is unchecked against measurements", "r²SCAN": -0.84, "RPBE": -0.92, "PBEsol": -0.74}], "agreement": {"margin": 0.1, "all methods": {"on_each_member's_sign": {"agree": 4, "disagree": 0}, "on_each_pair's_order": {"agree": 4, "disagree": 0, "too_close_to_tell": 2}}, "RPBE against r²SCAN": {"on_each_member's_sign": {"agree": 4, "disagree": 0}, "on_each_pair's_order": {"agree": 4, "disagree": 0, "too_close_to_tell": 2}, "mean_difference": -0.045, "mean_absolute_difference_as_percent_of_the_mean_size": 4.3, "mean_absolute_difference_in_changes_between_members_as_percent_of_their_mean_size": 9.0}, "PBEsol against r²SCAN": {"on_each_member's_sign": {"agree": 4, "disagree": 0}, "on_each_pair's_order": {"agree": 4, "disagree": 0, "too_close_to_tell": 2}, "mean_difference": 0.2, "mean_absolute_difference_as_percent_of_the_mean_size": 18.9, "mean_absolute_difference_in_changes_between_members_as_percent_of_their_mean_size": 20.8}}}, {"quantity": "shift from free hexyne's C bonded to 2 H and 2 C, in eV", "methods_and_checks": ["Plane-wave PAW DFT in VASP 6.6.1, as the difference of total energies with and without a core hole, corrected on a surface for the hole's periodic images. Each functional takes the same structure, which r²SCAN+rVV10 in our DFT code relaxed, mostly from a learned potential's proposal. Each element's binding energies are tied to one measured line, so the functionals' agreement on their size shows little, and it's their changes between members that test them. The runs have a frozen core, and on our test molecules r²SCAN's 2p shifts of Al, Si, P and S were on average 6 to 7% larger than all-electron PySCF's, by up to 0.6 eV, and some metals' were off by as large a share or more. A small shift whose initial- and final-state parts nearly cancel can be off by a larger one. A member with unlike atoms of an element gives the sort that its note names. Unless the quantity names an element, that atom can be of another element from one member to the next, as the one that binds comes first. Outside metals each face has its own zero, its vacuum level, so a change of binding energy between faces includes that of their potentials, and spectra wouldn't show it as it stands. Members can differ in their site and coverage, and their own records have the known errors."], "members": [{"member": "bare Cu(111)", "note": "1s of C in hexyne, bonded to 2 H and 2 C; counted from free hexyne's C bonded to 2 H and 2 C; its sort is unchecked against measurements", "r²SCAN": -1.82, "RPBE": -1.92, "PBEsol": -1.72}, {"member": "bare Mo(110)", "note": "1s of C in hexyne, bonded to 2 H and 2 C; counted from free hexyne's C bonded to 2 H and 2 C; its sort is unchecked against measurements", "r²SCAN": -1.77, "RPBE": -1.87, "PBEsol": -1.67}, {"member": "bare Ru(0001)", "note": "1s of C in hexyne, bonded to 2 H and 2 C, and to Ru of the surface; counted from free hexyne's C bonded to 2 H and 2 C; its sort is unchecked against measurements", "r²SCAN": -1.39, "RPBE": -1.5, "PBEsol": -1.28}, {"member": "bare W(110)", "note": "1s of C in hexyne, bonded to 2 H and 2 C; counted from free hexyne's C bonded to 2 H and 2 C; its sort is unchecked against measurements", "r²SCAN": -1.5, "RPBE": -1.64, "PBEsol": -1.49}], "agreement": {"margin": 0.1, "all methods": {"on_each_member's_sign": {"agree": 4, "disagree": 0}, "on_each_pair's_order": {"agree": 5, "disagree": 0, "too_close_to_tell": 1}}, "RPBE against r²SCAN": {"on_each_member's_sign": {"agree": 4, "disagree": 0}, "on_each_pair's_order": {"agree": 5, "disagree": 0, "too_close_to_tell": 1}, "mean_difference": -0.112, "mean_absolute_difference_as_percent_of_the_mean_size": 6.9, "mean_absolute_difference_in_changes_between_members_as_percent_of_their_mean_size": 8.3}, "PBEsol against r²SCAN": {"on_each_member's_sign": {"agree": 4, "disagree": 0}, "on_each_pair's_order": {"agree": 5, "disagree": 0, "too_close_to_tell": 1}, "mean_difference": 0.08, "mean_absolute_difference_as_percent_of_the_mean_size": 4.9, "mean_absolute_difference_in_changes_between_members_as_percent_of_their_mean_size": 19.2}}}, {"quantity": "shift from free hexyne's C bonded to 3 H and C, in eV", "methods_and_checks": ["Plane-wave PAW DFT in VASP 6.6.1, as the difference of total energies with and without a core hole, corrected on a surface for the hole's periodic images. Each functional takes the same structure, which r²SCAN+rVV10 in our DFT code relaxed, mostly from a learned potential's proposal. Each element's binding energies are tied to one measured line, so the functionals' agreement on their size shows little, and it's their changes between members that test them. The runs have a frozen core, and on our test molecules r²SCAN's 2p shifts of Al, Si, P and S were on average 6 to 7% larger than all-electron PySCF's, by up to 0.6 eV, and some metals' were off by as large a share or more. A small shift whose initial- and final-state parts nearly cancel can be off by a larger one. A member with unlike atoms of an element gives the sort that its note names. Unless the quantity names an element, that atom can be of another element from one member to the next, as the one that binds comes first. Outside metals each face has its own zero, its vacuum level, so a change of binding energy between faces includes that of their potentials, and spectra wouldn't show it as it stands. Members can differ in their site and coverage, and their own records have the known errors."], "members": [{"member": "bare Cu(111)", "note": "1s of C in hexyne, bonded to 3 H and C; counted from free hexyne's C bonded to 3 H and C; its sort is unchecked against measurements", "r²SCAN": -1.21, "RPBE": -1.36, "PBEsol": -1.21}, {"member": "bare Mo(110)", "note": "1s of C in hexyne, bonded to 3 H and C; counted from free hexyne's C bonded to 3 H and C; its sort is unchecked against measurements", "r²SCAN": -1.09, "RPBE": -1.22, "PBEsol": -1.06}, {"member": "bare Ru(0001)", "note": "1s of C in hexyne, bonded to 3 H and C; counted from free hexyne's C bonded to 3 H and C; its sort is unchecked against measurements", "r²SCAN": -1.12, "RPBE": -1.24, "PBEsol": -1.1}, {"member": "bare W(110)", "note": "1s of C in hexyne, bonded to 3 H and C; counted from free hexyne's C bonded to 3 H and C; its sort is unchecked against measurements", "r²SCAN": -0.86, "RPBE": -1.03, "PBEsol": -0.92}], "agreement": {"margin": 0.1, "all methods": {"on_each_member's_sign": {"agree": 4, "disagree": 0}, "on_each_pair's_order": {"agree": 4, "disagree": 0, "too_close_to_tell": 2}}, "RPBE against r²SCAN": {"on_each_member's_sign": {"agree": 4, "disagree": 0}, "on_each_pair's_order": {"agree": 4, "disagree": 0, "too_close_to_tell": 2}, "mean_difference": -0.142, "mean_absolute_difference_as_percent_of_the_mean_size": 13.3, "mean_absolute_difference_in_changes_between_members_as_percent_of_their_mean_size": 15.7}, "PBEsol against r²SCAN": {"on_each_member's_sign": {"agree": 4, "disagree": 0}, "on_each_pair's_order": {"agree": 4, "disagree": 0, "too_close_to_tell": 2}, "mean_difference": -0.0025, "mean_absolute_difference_as_percent_of_the_mean_size": 2.6, "mean_absolute_difference_in_changes_between_members_as_percent_of_their_mean_size": 26.9}}}, {"quantity": "shift from the substrate's own line, of a surface atom that the species has changed, in eV", "methods_and_checks": ["Plane-wave PAW DFT in VASP 6.6.1, as the difference of total energies with and without a core hole, corrected on a surface for the hole's periodic images. Each functional takes the same structure, which r²SCAN+rVV10 in our DFT code relaxed, mostly from a learned potential's proposal. Each element's binding energies are tied to one measured line, so the functionals' agreement on their size shows little, and it's their changes between members that test them. The runs have a frozen core, and on our test molecules r²SCAN's 2p shifts of Al, Si, P and S were on average 6 to 7% larger than all-electron PySCF's, by up to 0.6 eV, and some metals' were off by as large a share or more. A small shift whose initial- and final-state parts nearly cancel can be off by a larger one. A member with unlike atoms of an element gives the sort that its note names. Unless the quantity names an element, that atom can be of another element from one member to the next, as the one that binds comes first. Outside metals each face has its own zero, its vacuum level, so a change of binding energy between faces includes that of their potentials, and spectra wouldn't show it as it stands. Members can differ in their site and coverage, and their own records have the known errors."], "members": [{"member": "bare Cu(111)", "note": "2p3/2 of surface Cu bonded to 9 Cu, and to C of the species; its sort is unchecked against measurements", "r²SCAN": -0.09, "RPBE": -0.08, "PBEsol": -0.08}, {"member": "bare Mo(110)", "note": "3d5/2 of surface Mo bonded to 10 Mo, and to C of the species; its sort is unchecked against measurements", "r²SCAN": -0.03, "RPBE": -0.06, "PBEsol": -0.06}, {"member": "bare Ru(0001)", "note": "3d5/2 of surface Ru bonded to 9 Ru, and to 2 C of the species; its sort is unchecked against measurements", "r²SCAN": -0.16, "RPBE": -0.16, "PBEsol": -0.15}, {"member": "bare W(110)", "note": "4f7/2 of surface W bonded to 10 W, and to C of the species; its sort is unchecked against measurements", "r²SCAN": -0.04, "RPBE": -0.05, "PBEsol": -0.05}], "agreement": {"margin": 0.1, "all methods": {"on_each_member's_sign": {"agree": 1, "disagree": 0, "too_close_to_tell": 3}, "on_each_pair's_order": {"agree": 0, "disagree": 0, "too_close_to_tell": 6}}, "RPBE against r²SCAN": {"on_each_member's_sign": {"agree": 1, "disagree": 0, "too_close_to_tell": 3}, "on_each_pair's_order": {"agree": 1, "disagree": 0, "too_close_to_tell": 5}, "mean_difference": -0.0075, "mean_absolute_difference_as_percent_of_the_mean_size": null, "mean_absolute_difference_in_changes_between_members_as_percent_of_their_mean_size": null}, "PBEsol against r²SCAN": {"on_each_member's_sign": {"agree": 1, "disagree": 0, "too_close_to_tell": 3}, "on_each_pair's_order": {"agree": 0, "disagree": 0, "too_close_to_tell": 6}, "mean_difference": -0.005, "mean_absolute_difference_as_percent_of_the_mean_size": null, "mean_absolute_difference_in_changes_between_members_as_percent_of_their_mean_size": null}}}]}